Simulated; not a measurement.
{"fragment": "Al(CH3CH(CH2)CH3)2(CH2CHCH2)", "formula": "AlC11H23", "abbreviations": {"CH3CH(CH2)CH3": "isobutyl, C4H9"}, "face": "RhAl(110)", "about": "Part of a network of reactions for the thermal atomic layer deposition of RhAl on itself. The slab was cut from the crystal at rev-vdW-DF2's lattice (a = 2.990 Å), and is 6.4 Å thick, with its lowest 50% of atoms held and Al and Rh outermost. In rev-vdW-DF2 it had the lowest surface energy of 8 endings of 5 low-index faces that aren't polar, each in its smallest cell, at chemical potentials midway between those of the film's equilibria with its two neighbouring solids. In rev-vdW-DF2's tests of this slab with Cl, CO and an adatom, a finer k-mesh than the energies' moved an energy of adsorption by up to 0.04 eV (2.3%), a wider cell (where the site was the same) by 0.009 eV (0.5%), and more held layers by 0.06 eV (3.7%), where the percentages are of those energies' mean size.", "method": "Plane-wave PAW DFT. rev-vdW-DF2 made the structures and vibrations, from starts that learned potentials proposed, and r²SCAN+rVV10, optB88-vdW and RPBE are single points on those structures. optB88-vdW is close kin to rev-vdW-DF2, so their agreement shows little, and RPBE has no dispersion, so it binds large fragments too weakly. A star marks what is adsorbed. Each fragment is alone in its cell on a clean face, where a film that grows is crowded and rough. Energies are electronic, with no zero-point energy unless they say so. The slab is Al56Rh56, with its lowest 56 atoms held, in a cell of 1.77 nm² by 25 Å, with a dipole correction. Its k-mesh is 2×2 shifted for structures and 2×2 shifted for energies, which are extrapolated from a Gaussian smearing of 0.2 eV. Each energy had a search for lower electronic states. rev-vdW-DF2's also tested for a magnet, and the other methods have spin only where it found one. Free molecules and solids were relaxed in rev-vdW-DF2 too, in cells and meshes of their own, and each method has one cutoff for them and the slab. Atoms count as bonded within 1.22 times the sum of their covalent radii plus 0.1 Å, and hollows of different stacking aren't told apart. Wavenumbers are with the slab held still, so by the reduced mass the stretch of a bond to one of its atoms is too low, by up to about half where that atom is much the lighter.", "search": "The learned potential PET-MAD relaxed 112 starts, which were made by docking it at random sites. It then tried 96 changes to the lowest. Another learned potential relaxed 144 more starts. DFT relaxed 5 of the proposed structures. Its state came from none of those searches' starts, but from a second search or a saddle's descent.", "known_errors": ["Against 9 binding energies of H, O and small molecules on Ru, Rh and Ir, derived from measurements, the mean absolute error was 0.33 eV (29% of the mean size) in rev-vdW-DF2, 0.49 (43%) in r²SCAN+rVV10, 0.33 (29%) in optB88-vdW and 0.29 (25%) in RPBE. In rev-vdW-DF2, all of them were too strong. RPBE's error is mostly that of NH₃ and two alkanes, which it binds too weakly or not at all. In rev-vdW-DF2, 7 differences between them of over 0.2 eV (0.61 on average) were 25% off, and 100% had the right sign. So rev-vdW-DF2 missed our pass mark (0.2 eV and 25%, with differences under 50% off and 85% right in sign). Trends between faces are barely tested. No measured case had a halogen, a precursor or a large ligand, or was on Mo or a compound.", "In all 26 whole reactions that were checked against tabulated enthalpies (of metal halides, carbonyls and RuO₄), all four methods put the way from the gaseous precursor to the film too far uphill, by a mean 1.6 to 1.9 eV a molecule (47% to 57% of the mean size). Their spread doesn't show this error, and how it's shared among the steps is unknown.", "A random 75 early fragments were searched again, about three times as hard and from another seed. In rev-vdW-DF2 that found a state over 0.1 eV lower (3% of a mean formation energy) in 6 of them, by at most 0.8 eV. The larger ones among them had had about 50 to 65 starts on PET-MAD, where later ones have 112."], "first_starts_that_became_something_else_on_PET-MAD": {"Al(CH3CH(CH2)CH3)2* + CH2CHCH2*": 11}, "adsorption_energy_eV": {"reaction": "Al(CH3CH(CH2)CH3)2(CH2CHCH2)(g) → Al(CH3CH(CH2)CH3)2(CH2CHCH2)*", "rev-vdW-DF2": -2.7, "r²SCAN+rVV10": -2.96, "optB88-vdW": -2.65, "RPBE": -0.82, "range": "2.14 eV, 94% of their mean size (0.31 eV without RPBE)", "signs": "agree"}, "formation_energy_eV": {"reaction": "Al(solid) + 11 CH4(g) → Al(CH3CH(CH2)CH3)2(CH2CHCH2)* + 10.5 H2(g)", "rev-vdW-DF2": 5.78, "r²SCAN+rVV10": 6.49, "optB88-vdW": 5.58, "RPBE": 9.31, "range": "3.73 eV, 55% of their mean size (0.91 eV without RPBE)", "signs": "agree"}, "desorption": {"about": "Whole, by detailed balance with an ideal gas, assuming that every collision sticks with no barrier, on 15 sites a nm². It may react sooner. The adsorbate's atoms vibrate harmonically on a rigid slab, with imaginary modes and those under 50 cm⁻¹ raised to that, which understates the entropy of what is loosely bound.", "°C": [200, 300, 400], "rev-vdW-DF2_zero_point_change_on_adsorbing_eV": -0.0, "free_energy_of_adsorption_at_10_Pa_eV": {"rev-vdW-DF2": [-1.22, -0.91, -0.61], "r²SCAN+rVV10": [-1.47, -1.17, -0.86], "optB88-vdW": [-1.17, -0.86, -0.56], "RPBE": [0.66, 0.97, 1.27]}, "log10_rate_constant_per_s": {"rev-vdW-DF2": [-9.2, -4.3, -0.9], "r²SCAN+rVV10": [-11.9, -6.5, -2.8], "optB88-vdW": [-8.7, -3.9, -0.5], "RPBE": [10.8, 12.2, 13.2], "range": [22.7, 18.7, 16.0], "range_without_RPBE": [3.2, 2.6, 2.3]}}, "in_rev-vdW-DF2": {"bonded": "Al to 2 Al and 2 Rh; C to 1 Rh (×3)", "bonds_to_the_slab_Å": {"Al1–Rh(s)": [2.5, 2.82], "Al1–Al(s)": [2.98, 3.09], "C28–Rh(s)": [2.23], "C31–Rh(s)": [2.28], "C33–Rh(s)": [2.21]}, "own_bonds_Å": {"Al1–C2": 2.01, "C2–C5": 1.53, "C5–C7": 1.53, "C5–C11": 1.53, "Al1–C15": 2.01, "C15–C18": 1.54, "C18–C20": 1.53, "C18–C24": 1.53, "C28–C31": 1.42, "C31–C33": 1.47}, "bader_charge_e": 0.23, "bader_charges_e": {"Al1": 2.04, "C2": -0.65, "C5": 0.08, "C7": 0.01, "C11": 0.02, "C15": -0.67, "C18": 0.08, "C20": 0.02, "C24": 0.03, "C28": -0.14, "C31": -0.09, "C33": -0.19}, "work_function_eV": {"clean": 5.02, "with_it": 4.67}, "d_band_centre_of_the_bonded_atoms_when_clean_eV": -1.62, "largest_move_of_a_slab_atom_Å": 0.24, "wavenumbers_cm-1": "18 36 45 51 58 63 78 81 112 115 130 147 155 160 187 226 239 243 265 286 301 324 336 364 367 381 409 417 431 487 560 587 626 661 675 751 800 811 887 893 893 924 928 931 933 937 941 985 1001 1003 1043 1045 1077 1138 1143 1153 1155 1171 1178 1183 1217 1278 1291 1293 1303 1342 1344 1358 1361 1362 1377 1379 1409 1426 1428 1435 1436 1445 1447 1450 1452 1456 2751 2847 2862 2864 2883 2888 2901 2913 2921 2922 2926 2972 2977 2984 2985 2989 2991 2993 2997 3000 3001 3006 3098", "poses_and_their_eV_above_it_on_the_structures_mesh": [["Al to 2 Al and 2 Rh; C to 1 Rh (×3)", 0.0], ["Al to 1 Al and 2 Rh; C to 1 Rh (×3); H to 1 Rh; C to 1 Al", 0.3], ["Al to 1 Rh; H to 1 Rh (×2); C to 1 Rh (×2)", 0.38], ["Al to 1 Al and 2 Rh; C to 1 Rh (×3)", 0.41]], "structure_Å": "Al1 0.00 0.00 2.11; C2 -0.98 1.32 3.26; H3 -0.80 2.36 2.91; H4 -0.52 1.26 4.26; C5 -2.50 1.13 3.41; H6 -2.96 1.21 2.40; C7 -2.85 -0.26 3.95; H8 -3.94 -0.37 4.08; H9 -2.37 -0.42 4.94; H10 -2.52 -1.06 3.28; C11 -3.14 2.24 4.25; H12 -2.74 2.21 5.28; H13 -2.92 3.23 3.83; H14 -4.23 2.12 4.31; C15 0.73 -1.56 3.15; H16 -0.23 -1.93 3.55; H17 1.10 -2.39 2.52; C18 1.73 -1.35 4.31; H19 1.57 -0.34 4.75; C20 3.17 -1.43 3.81; H21 3.39 -2.45 3.45; H22 3.36 -0.76 2.95; H23 3.90 -1.19 4.60; C24 1.50 -2.37 5.43; H25 2.22 -2.23 6.25; H26 0.49 -2.29 5.84; H27 1.63 -3.39 5.04; C28 3.94 3.43 2.17; H29 3.22 4.21 2.43; H30 4.96 3.62 2.51; C31 3.48 2.09 2.10; H32 4.19 1.30 2.35; C33 2.05 1.72 2.15; H34 1.93 0.88 2.85; H35 1.42 2.56 2.48; Al(s) 1.52 -1.46 -0.01; Al(s) -0.95 2.03 -0.02; Rh(s) 1.55 1.17 0.06; Rh(s) -0.92 -0.56 -0.15; Rh(s) 3.95 2.87 0.00"}, "notes_on_the_results": {"doubts": ["It is 0.30 eV higher in rev-vdW-DF2 in the lowest pose found with no bond past the usual limit."]}, "run_times": ["a search for a fragment's poses with the learned potential PET-MAD (147 atoms): 3,299 s on 16 vCPUs (Intel Xeon).", "relaxations with a learned potential, and not DFT (147 atoms): 52 s on one shared H100.", "rev-vdW-DF2 relaxation of a slab, 6 runs (112 to 147 atoms): 67 to 902 s each on 16 vCPUs (AMD EPYC, Intel Xeon).", "rev-vdW-DF2 single point on a slab, with a search for lower electronic states, 3 runs (112 to 147 atoms): 44 to 496 s each on 16 vCPUs (AMD EPYC).", "r²SCAN+rVV10 single point on a slab, with a search for lower electronic states, 2 runs (112 to 147 atoms): 170 to 207 s each on 16 vCPUs (AMD EPYC).", "optB88-vdW single point on a slab, with a search for lower electronic states, 2 runs (112 to 147 atoms): 48 to 58 s each on 16 vCPUs (AMD EPYC).", "RPBE single point on a slab, with a search for lower electronic states, 2 runs (112 to 147 atoms): 45 to 83 s each on 16 vCPUs (AMD EPYC, Intel Xeon).", "rev-vdW-DF2 force constants of an adsorbate by finite differences in the DFT code, 6 runs (147 atoms): 1,419 to 3,288 s each on 16 vCPUs (Intel Xeon)."]}